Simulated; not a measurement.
{"formula": "Sr4CaCr2O6S2", "space_group": "P-4m2", "property": "band gap", "method": {"name": "HSE06, without phonons or spin–orbit coupling", "program": "dft", "known_error": "In our tests on 44 magnetic insulators of 3d metals, HSE06 missed the measured gap, mostly an edge of absorption, by 0.7 eV on average, and was usually too wide."}, "notes": ["Whether the gap is direct is judged in the zone of the magnetic cell, which is twice as large as the crystal's primitive cell and folds its bands.", "Excitations within a partly filled d shell can absorb light far below this gap.", "The remaining notes are on the crystal's structure and ground state.", "r²SCAN can choose the wrong magnetic order, or give one to a crystal that really has none."], "values": {"band_gap_eV": 3.3, "gap_type": "direct", "least_direct_gap_eV": 3.3}, "structure": {"cell": {"a": 3.913, "c": 16.397}, "sites": [["Sr", "2g", 0, 0.5, 0.2062], ["Sr", "2g", 0, 0.5, 0.4179], ["Ca", "1a", 0, 0, 0], ["Cr", "2g", 0, 0.5, 0.6817], ["O", "2e", 0, 0, 0.3034], ["O", "2f", 0.5, 0.5, 0.3036], ["O", "2g", 0, 0.5, 0.5671], ["S", "2g", 0, 0.5, 0.8857]], "relaxed_in": "r²SCAN", "starting_structure": "a calculated one from the Materials Project"}, "ground_state": {"method": "r²SCAN", "program": "dft", "energy_above_hull_meV_per_atom": 80, "band_gap_eV": 1.78, "magnetic_order": "antiferromagnetic"}, "run_times": {"this_property": ["HSE06 single point with band energies (30 atoms, 16 k-points, bands at 5 k-points, spin-polarised): 1.9 min on 16 vCPUs (AMD EPYC)."]}}